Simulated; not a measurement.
{"formula": "Ag2AuAlF6", "space_group": "C2/m", "property": "Mössbauer parameters", "of": {"nucleus": "197Au"}, "method": {"name": "r²SCAN", "program": "dft", "known_error": "Those of linear gold(I) were 11 to 38% too small, and those of square-planar gold(III) up to 1.9 mm/s off, most of all where the measured one is near zero."}, "notes": ["Spin–orbit coupling is left out, which can move the gradients at and beside Au. In our tests it moved some heavy elements' by next to nothing, and Bi's in Bi₂Se₃ by over half.", "Where the asymmetry is near 1, the signs and Vzz's axis say little.", "The line was fitted to shifts from −1.47 to +2.45 mm/s, so one outside that range may be further off.", "The remaining notes are on the crystal's structure and ground state.", "r²SCAN puts Cu's and Ag's filled d levels too high, so such a compound's gap is typically 1 to 2 eV too narrow, and can close."], "values": {"sites": {"Au": {"isomer_shift_mm_per_s": null, "quadrupole_splitting_mm_per_s": 1.39, "Vzz_1e21_V_per_m2": 11.7, "asymmetry": 0.86, "Vzz_axis": "at 88° to its shortest bond (to F)"}}}, "structure": {"cell": {"a": 6.937, "b": 8.334, "c": 5.043, "beta": 111.84}, "sites": [["Ag", "4g", 0, 0.1757, 0], ["Au", "2c", 0, 0, 0.5], ["Al", "2d", 0, 0.5, 0.5], ["F", "4i", 0.3141, 0, 0.6873], ["F", "8j", 0.149, 0.3477, 0.7383]], "relaxed_in": "r²SCAN", "starting_structure": "a calculated one from the Alexandria database"}, "ground_state": {"method": "r²SCAN", "program": "dft", "energy_above_hull_meV_per_atom": 47, "magnetic_order": "none"}, "notes_on_the_results": {"notes": ["The parameters are for atoms at rest. Velocities are for the γ ray of 77.3 keV. The splitting has the sign of eQVzz, for the ground level's tabulated quadrupole moment Q of +547 mb (Stone, IAEA, INDC(NDS)-0833, 2021).", "At Au the isomer shift comes out as −1.51 mm/s.", "By Löwdin's projections in the DFT code, Au's d orbitals hold 9.54 electrons, and dxy + dx²−y² − (dxz + dyz)/2 − dz² is −0.12, with z along the axis of Vzz. These counts move charge from anions to cations, so they compare only between sites with like neighbours, and to about 0.03 electron. A positive imbalance makes Vzz more positive, but uneven p orbitals, which aren't counted, often outweigh it.", "The isomer shift is against a source in Pt, from the density at the nucleus by a straight line that is fitted to the measured shifts of 12 sites. It misses those by nearly a fifth of their range, so the shift isn't given as a value."]}, "run_times": {"this_property": ["r²SCAN single point with electric field gradients (10 atoms, 288 k-points): 20 s on 4 vCPUs (Intel Xeon).", "r²SCAN single point (10 atoms, 288 k-points): 21 s on 4 vCPUs (AMD EPYC).", "Together these used 2.7 vCPU-minutes."]}}